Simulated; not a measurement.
{"material": "amorphous SiO₂/largely crystalline HfO₂ with an oxide layer of 75% Pa and 25% Eu", "family": "dipole layers between amorphous silica and largely crystalline hafnia", "design": {"dopant": "Pa", "codopant": "Eu", "share": 25}, "added_cations_1e14_per_cm2": {"Eu": 1.81, "Pa": 5.44}, "method": "Learned potentials made this structure. NEP89 quenched the two films, and PET-MAD relaxed them, and then, with every mass set to 25 u, melted the middle of the stack at 5000 K, held it at 3200 K for 4.5 ps, cooled it to 1400 K in 9 ps and then to 100 K, and relaxed it. r²SCAN in VASP at 420 eV (PAW, Γ point, dipole correction) then relaxed it for up to 12 steps, towards 0.12 eV/Å. Atoms tagged 0 stayed where the potentials put them, and those tagged 2 moved as one body. A threshold shift is the vacuum step of a blank, which is the same stack with a layer of HfO₂, less this stack's. The learned potential is poor for open 4f shells, so it melted Y in place of Eu, and only the DFT relaxation tells the two apart. There Eu is trivalent, with its 4f electrons held in the core, so their levels are left out of the gap. Our DFT code has no PAW file of Eu, Gd or Yb with 4f in the core, so VASP calculated these cells. The undoped ones are our DFT code's.", "check_against_measurements": "This method missed its check: for six elements, differences between mean shifts were 0.32 V off, where 0.25 was allowed and predicting no change gives 0.44. That supports a large change's direction, and not its size. The other quantities are unchecked. No measured shift was compared for Eu. No measured shift was compared for Pa.", "limits": "There is no silicon channel, gate metal or fixed charge, and the layer was put at the interface by hand. The potentials have no explicit long-range electrostatics. PET-MAD's energies favour large dipoles more than r²SCAN's do, so it probably exaggerates differences between layers. The slab's free faces can set its gap. The melt's height is fixed by an assumed volume for each oxide, which the added thickness mostly repeats.", "note": "This is one small glass. Its step scatters from glass to glass by 0.6 to 1.2 V, depending on the layer, so only the mean of many is a prediction. A state's shares are of its weight inside VASP's PAW spheres, and another division would give other shares.", "zero_of_the_shifts": "The blank only adds HfO₂ to HfO₂, which should shift nothing, yet its vacuum step lies 0.26 ± 0.05 V from that of the stack with no layer, for an unknown cause. So the zero of these shifts is unsure by about that much, and those from the blank were mostly more negative than the measured ones.", "threshold_shift_of_all_cells_V": {"mean": -0.34, "standard_error": 0.055, "cells": 128, "mean_from_the_stack_with_no_layer": -0.075}, "r2SCAN": {"vacuum_step_hafnia_less_silica_eV": -2.365, "slab_gap_eV": 3.018, "highest_filled_state_shares": {"O": 0.95, "Si": 0.0, "Hf": 0.0, "Pa": 0.02, "Eu": 0.03}, "lowest_empty_state_shares": {"O": 0.02, "Si": 0.0, "Hf": 0.01, "Pa": 0.97, "Eu": 0.0}, "threshold_shift_V": 0.663, "largest_force_left_eV_per_angstrom": 0.062, "dopants": {"Eu": {"effective_coordination_number": 4.81, "oxygen_bond_angstrom": 2.288, "share_of_its_oxygens_on_Si": 0.4, "share_of_its_oxygens_on_Hf": 0.3}, "Pa": {"effective_coordination_number": 5.63, "oxygen_bond_angstrom": 2.195, "share_of_its_oxygens_on_Si": 0.35, "share_of_its_oxygens_on_Hf": 0.55}}, "Si_O_Si_bridges": 41, "oxygens_on_one_Si": 14, "O_O_bonds": 0}, "structure_from_the_learned_potentials": {"cell_angstrom": [10.5, 10.5, 30.0], "elements": "O O O O O Si Si Si Si O Si Si O O O O O O O O Si Si O O Si Si O O O O Si O O Si Si O O Si O O Si Si Si Si O Si O O O O O O Si Si O O O Si O O O O O Si O O O O O Si O O Hf O Hf Hf Hf Hf O O O O O O O O O O O Hf O O O O O O O O O O O O O O Hf Hf Hf O O O O O Hf Hf Hf O O O O O Hf Hf Hf Hf Hf Hf O Hf O Hf Hf O O O O O Hf Hf O O Hf O O O O Pa O O O O O O O O Eu Pa O O O Pa Eu O Pa Pa O O Pa O O O", "tags": "01101001111001001110010101100011110000111111101110000111000000000011100122111121112121122122212112121221121221212121121212212222112211112122211211111111111111111111111111", "positions_angstrom": [[1.5, 6.109, 8.79], [2.169, 1.759, 14.325], [0.661, 10.456, 11.542], [9.453, 1.032, 5.463], [0.561, 7.77, 14.689], [4.208, 8.184, 6.468], [9.647, 2.476, 6.258], [9.797, 8.678, 14.126], [0.434, 8.838, 11.438], [4.161, 9.118, 11.194], [7.024, 4.028, 9.666], [3.072, 6.487, 8.657], [7.533, 4.379, 8.159], [8.485, 7.951, 14.758], [8.498, 3.562, 5.845], [2.8, 2.696, 7.782], [1.896, 1.386, 9.86], [9.369, 2.706, 14.434], [5.673, 8.676, 16.914], [9.347, 2.106, 7.821], [7.524, 4.675, 6.573], [9.719, 4.114, 10.967], [7.769, 8.031, 7.902], [10.174, 5.172, 15.001], [6.704, 9.218, 7.932], [0.068, 6.723, 9.157], [9.831, 10.227, 14.598], [3.265, 4.152, 5.698], [8.193, 6.123, 6.189], [9.105, 8.671, 5.662], [9.236, 4.286, 14.016], [6.468, 5.349, 10.425], [9.532, 0.72, 9.888], [5.221, 1.502, 10.283], [9.963, 10.041, 5.975], [0.976, 9.902, 5.455], [5.645, 8.907, 6.747], [2.952, 1.328, 8.647], [6.511, 8.157, 11.786], [4.248, 2.001, 11.449], [5.192, 9.808, 15.796], [3.346, 7.75, 11.466], [0.446, 1.25, 10.559], [0.417, 6.444, 15.657], [9.941, 5.443, 9.996], [2.338, 2.895, 6.226], [6.174, 0.326, 10.935], [3.544, 6.742, 10.197], [9.791, 8.493, 12.522], [3.351, 7.867, 7.821], [0.69, 3.065, 6.094], [9.98, 10.101, 7.597], [4.397, 5.188, 6.336], [5.75, 9.257, 10.847], [5.936, 8.883, 9.3], [9.723, 4.644, 12.495], [5.934, 4.643, 6.133], [2.359, 10.478, 6.07], [3.961, 5.355, 7.904], [3.424, 9.337, 5.648], [2.252, 0.192, 7.702], [2.692, 1.472, 5.476], [4.458, 0.77, 8.911], [8.807, 7.499, 6.795], [10.143, 7.243, 7.658], [4.354, 6.725, 5.721], [0.015, 8.09, 10.052], [8.294, 3.512, 10.536], [6.035, 2.748, 9.624], [9.003, 0.622, 8.378], [7.481, 0.161, 7.949], [1.83, 8.123, 11.843], [3.92, 5.036, 24.116], [5.07, 3.285, 24.541], [8.218, 8.604, 20.452], [5.312, 3.115, 19.269], [0.096, 6.754, 19.095], [0.501, 10.1, 18.894], [10.32, 3.295, 24.545], [1.883, 10.237, 20.712], [4.276, 6.218, 17.209], [9.39, 10.456, 20.273], [2.628, 3.292, 24.492], [9.35, 2.914, 20.101], [5.39, 5.036, 22.727], [6.857, 3.276, 20.886], [9.268, 6.837, 20.64], [5.389, 8.538, 22.724], [10.316, 10.294, 24.54], [5.756, 10.295, 18.652], [7.874, 10.292, 24.49], [7.916, 8.542, 22.533], [5.391, 1.539, 22.722], [6.484, 10.225, 14.87], [2.625, 10.289, 24.487], [1.548, 8.345, 18.911], [1.419, 3.358, 20.906], [2.669, 1.544, 22.532], [6.808, 1.65, 18.834], [2.667, 8.543, 22.528], [3.96, 6.957, 12.732], [5.067, 10.288, 24.537], [5.064, 6.786, 24.54], [6.953, 8.469, 18.906], [5.435, 6.951, 18.69], [1.255, 10.294, 23.014], [2.723, 1.764, 20.403], [7.918, 5.04, 22.535], [10.316, 6.791, 24.541], [3.951, 6.51, 20.071], [7.873, 6.795, 24.49], [3.875, 4.424, 15.1], [6.508, 3.288, 23.015], [8.025, 1.482, 20.453], [1.258, 3.295, 23.016], [1.386, 3.258, 16.684], [6.757, 6.866, 20.866], [7.92, 1.544, 22.534], [6.783, 10.256, 20.808], [7.877, 3.292, 24.492], [2.747, 4.887, 20.412], [3.918, 8.537, 24.113], [9.168, 8.541, 24.118], [7.842, 5.166, 20.384], [6.504, 6.788, 23.016], [9.171, 5.041, 24.119], [2.624, 6.793, 24.483], [3.923, 1.538, 24.116], [1.494, 6.71, 20.885], [3.048, 4.507, 16.965], [6.506, 10.29, 23.015], [0.139, 8.543, 22.728], [9.238, 5.125, 18.834], [3.193, 3.528, 18.831], [7.862, 10.298, 17.213], [7.067, 6.414, 17.181], [9.172, 1.544, 24.119], [2.859, 8.303, 20.41], [0.141, 1.547, 22.728], [2.669, 5.038, 22.53], [1.253, 6.792, 23.012], [0.9, 10.374, 16.966], [1.225, 1.535, 19.018], [0.139, 5.042, 22.726], [4.999, 3.584, 17.248], [6.124, 4.693, 15.74], [5.72, 6.547, 14.623], [4.395, 1.117, 19.511], [5.286, 4.436, 12.771], [7.714, 4.874, 14.099], [9.637, 1.878, 17.148], [10.129, 6.887, 17.0], [3.886, 9.281, 15.076], [4.118, 3.37, 20.96], [3.63, 7.145, 14.946], [0.604, 1.377, 15.5], [7.581, 3.402, 16.592], [1.467, 5.245, 18.69], [5.992, 2.505, 14.681], [0.064, 3.328, 18.452], [4.095, 2.684, 13.475], [0.209, 2.803, 11.015], [6.179, 6.127, 12.428], [7.425, 1.467, 15.81], [1.949, 6.068, 15.983], [9.502, 8.547, 18.732], [8.024, 8.203, 16.82], [5.182, 0.601, 16.834], [6.168, 5.034, 19.197], [4.439, 8.857, 19.314]]}, "structure_after_r2SCAN": {"cell_angstrom": [10.5, 10.5, 30.0], "elements": "O O O O O Si Si Si Si O Si Si O O O O O O O O Si Si O O Si Si O O O O Si O O Si Si O O Si O O Si Si Si Si O Si O O O O O O Si Si O O O Si O O O O O Si O O O O O Si O O Hf O Hf Hf Hf Hf O O O O O O O O O O O Hf O O O O O O O O O O O O O O Hf Hf Hf O O O O O Hf Hf Hf O O O O O Hf Hf Hf Hf Hf Hf O Hf O Hf Hf O O O O O Hf Hf O O Hf O O O O Pa O O O O O O O O Eu Pa O O O Pa Eu O Pa Pa O O Pa O O O", "tags": "01101001111001001110010101100011110000111111101110000111000000000011100122111121112121122122212112121221121221212121121212212222112211112122211211111111111111111111111111", "positions_angstrom": [[1.5, 6.109, 8.79], [2.209, 1.838, 14.355], [0.702, 10.429, 11.501], [9.453, 1.032, 5.463], [0.667, 7.788, 14.635], [4.208, 8.184, 6.468], [9.647, 2.476, 6.258], [9.909, 8.728, 14.088], [0.468, 8.818, 11.405], [4.164, 9.146, 11.187], [7.023, 4.036, 9.66], [3.072, 6.487, 8.657], [7.533, 4.379, 8.159], [8.597, 8.064, 14.781], [8.498, 3.562, 5.845], [2.8, 2.696, 7.782], [1.884, 1.401, 9.842], [9.326, 2.758, 14.518], [5.662, 8.743, 16.832], [9.347, 2.106, 7.821], [7.524, 4.675, 6.573], [9.712, 4.096, 10.952], [7.769, 8.031, 7.902], [10.204, 5.227, 14.939], [6.704, 9.218, 7.932], [0.064, 6.708, 9.146], [10.034, 10.274, 14.534], [3.265, 4.152, 5.698], [8.193, 6.123, 6.189], [9.105, 8.671, 5.662], [9.217, 4.321, 14.017], [6.476, 5.35, 10.451], [9.528, 0.706, 9.891], [5.23, 1.517, 10.25], [9.963, 10.041, 5.975], [0.976, 9.902, 5.455], [5.645, 8.907, 6.747], [2.952, 1.328, 8.647], [6.522, 8.195, 11.785], [4.256, 2.042, 11.405], [5.267, 9.922, 15.723], [3.374, 7.76, 11.442], [0.446, 1.236, 10.544], [0.435, 6.487, 15.619], [9.944, 5.427, 9.995], [2.338, 2.895, 6.226], [6.18, 0.353, 10.93], [3.56, 6.748, 10.186], [9.828, 8.485, 12.501], [3.351, 7.867, 7.821], [0.69, 3.065, 6.094], [9.98, 10.101, 7.597], [4.397, 5.188, 6.336], [5.756, 9.284, 10.841], [5.937, 8.895, 9.302], [9.695, 4.617, 12.487], [5.934, 4.643, 6.133], [2.359, 10.478, 6.07], [3.961, 5.355, 7.904], [3.424, 9.337, 5.648], [2.252, 0.192, 7.702], [2.692, 1.472, 5.476], [4.458, 0.77, 8.911], [8.807, 7.499, 6.795], [10.143, 7.243, 7.658], [4.354, 6.725, 5.721], [0.023, 8.076, 10.036], [8.284, 3.503, 10.532], [6.037, 2.759, 9.59], [9.003, 0.622, 8.378], [7.481, 0.161, 7.949], [1.853, 8.093, 11.834], [3.872, 5.05, 24.001], [5.022, 3.299, 24.425], [8.188, 8.613, 20.368], [5.261, 3.126, 19.195], [0.075, 6.795, 19.012], [0.469, 10.117, 18.838], [10.272, 3.308, 24.429], [1.847, 10.237, 20.616], [4.302, 6.212, 17.191], [9.327, 10.506, 20.186], [2.58, 3.306, 24.376], [9.199, 3.06, 20.087], [5.343, 5.05, 22.612], [6.758, 3.26, 20.814], [9.222, 6.85, 20.546], [5.342, 8.552, 22.609], [10.269, 10.307, 24.424], [5.727, 10.298, 18.608], [7.827, 10.306, 24.375], [7.869, 8.555, 22.418], [5.343, 1.553, 22.606], [6.639, 10.342, 14.929], [2.578, 10.303, 24.372], [1.519, 8.362, 18.819], [1.348, 3.401, 20.795], [2.622, 1.558, 22.417], [6.768, 1.703, 18.723], [2.62, 8.557, 22.412], [4.036, 6.975, 12.698], [5.02, 10.302, 24.422], [5.017, 6.8, 24.424], [6.912, 8.471, 18.852], [5.449, 6.935, 18.695], [1.208, 10.308, 22.899], [2.703, 1.791, 20.314], [7.871, 5.054, 22.42], [10.268, 6.804, 24.425], [3.909, 6.514, 20.009], [7.826, 6.808, 24.375], [3.891, 4.485, 15.098], [6.461, 3.302, 22.9], [7.972, 1.52, 20.357], [1.211, 3.308, 22.901], [1.365, 3.274, 16.674], [6.727, 6.857, 20.766], [7.872, 1.558, 22.418], [6.734, 10.294, 20.698], [7.83, 3.306, 24.376], [2.71, 4.913, 20.336], [3.87, 8.551, 23.998], [9.12, 8.555, 24.003], [7.863, 5.122, 20.281], [6.457, 6.802, 22.9], [9.124, 5.054, 24.004], [2.576, 6.807, 24.368], [3.876, 1.552, 24.0], [1.448, 6.732, 20.788], [3.023, 4.52, 16.928], [6.459, 10.303, 22.899], [0.092, 8.557, 22.613], [9.275, 5.156, 18.753], [3.114, 3.508, 18.788], [7.841, 10.332, 17.312], [7.036, 6.489, 17.163], [9.124, 1.557, 24.004], [2.822, 8.312, 20.306], [0.094, 1.561, 22.613], [2.621, 5.052, 22.415], [1.206, 6.806, 22.896], [0.896, 10.419, 16.954], [1.148, 1.555, 19.017], [0.092, 5.056, 22.611], [4.938, 3.611, 17.237], [6.08, 4.798, 15.738], [5.761, 6.635, 14.625], [4.368, 1.132, 19.45], [5.34, 4.492, 12.86], [7.713, 4.948, 14.104], [9.628, 1.944, 17.161], [10.106, 6.963, 16.927], [3.99, 9.444, 14.923], [4.053, 3.39, 20.886], [3.622, 7.264, 14.93], [0.624, 1.452, 15.477], [7.562, 3.573, 16.674], [1.448, 5.272, 18.613], [6.051, 2.627, 14.811], [0.074, 3.372, 18.49], [4.164, 2.669, 13.48], [0.191, 2.782, 11.022], [6.228, 6.166, 12.433], [7.434, 1.625, 16.012], [1.946, 6.082, 15.996], [9.473, 8.568, 18.686], [7.985, 8.278, 16.788], [5.183, 0.673, 16.807], [6.184, 5.018, 19.132], [4.417, 8.858, 19.251]]}, "run_times": ["melt and quench of 2 cells with the learned potential PET-MAD, 64 runs (170 atoms): 2,748 to 5,863 s each on 4 vCPUs (AMD EPYC, Intel Xeon).", "r²SCAN relaxation in VASP, 128 runs (170 atoms): 1,240 to 6,112 s each on 16 vCPUs (AMD EPYC, Intel Xeon).", "HSE06 single point in VASP, 4 runs (170 atoms): 1,778 to 3,280 s each on 16 vCPUs (AMD EPYC)."]}